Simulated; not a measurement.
{"formula": "Cs6Au2OCl2", "space_group": "C2/m", "property": "orbital make-up of the electronic states", "method": {"name": "r²SCAN+rVV10, with Löwdin's projections of the states", "program": "our DFT code", "known_error": "In our tests on 61 crystals, our DFT code and VASP agreed within 0.05 eV on a centre and 1 point on a share nine times in ten, but another choice of orbitals often changes a share by 10 to 60% of itself, and typically moves a centre by 0.1 eV, or by 0.3 for an early metal's d and 0.7 for a metal's p."}, "notes": ["Our DFT code projects the states on free atoms' orbitals, made orthogonal by Löwdin's method, and our own script averages over energy, so counts and shares are approximate.", "A shell's centre is the mean energy of the middle 80% of its filled states, over all its element's atoms, and its marks are the means around their 10% and 90% points. Its count includes its share of the bonds, so a formally empty shell has one too.", "What a shell has below the lowest energy that is counted, as in the 2s bands of N, O and F, is left out, so its count can be short.", "Energies are from the valence-band top, and states are counted down to −12 eV, or −17 for Cs 5p. A shell may have gaps between its marks, so its centre is a mean and needn't be a level. Weight in a distant band can pull a mark far out, and the centre too.", "The shares of the highest filled and the lowest empty state are means over any states that are degenerate with them. Those within 0.3 eV can differ, since a flatter band nearby can outweigh that state.", "The empty d shell of Cs isn't projected on, so the other atoms' shares take in part of that weight.", "These states are calculated without spin–orbit coupling, which would split Au 5d and Cs 5p.", "The remaining notes are on the crystal's structure and ground state.", "In our tests on compounds of Rh, Ir, Pd, Pt or Au with oxygen or a halogen, the gap in r²SCAN+rVV10 was typically 30 to 50% narrower than HSE06's, which may itself be too wide."], "caution": "Some of these results are doubtful; see the notes after them.", "values": {"filled_shells": {"Cs 5p": {"electrons_per_atom": 6.0, "centre_eV": -8.63, "lower_mark_eV": -9.0, "upper_mark_eV": -8.3}, "Au 5d": {"electrons_per_atom": 10.0, "centre_eV": -2.42, "lower_mark_eV": -2.5, "upper_mark_eV": -2.4}, "O 2p": {"electrons_per_atom": 5.4, "centre_eV": -0.08, "lower_mark_eV": -0.4, "upper_mark_eV": 0.0}, "Cl 3p": {"electrons_per_atom": 5.8, "centre_eV": -3.25, "lower_mark_eV": -3.4, "upper_mark_eV": -3.1}}, "shares_within_0.3_eV_of_the_valence_band_top_percent": {"O 2p": 86, "the rest": 13}, "shares_within_0.3_eV_of_the_conduction_band_bottom_percent": {"O 2p": 2, "Cl 3p": 1, "the rest": 96}, "shares_of_the_highest_filled_state_percent": {"O 2p": 83, "the rest": 17}, "shares_of_the_lowest_empty_state_percent": {"O 2p": 2, "Cl 3p": 1, "the rest": 96}}, "structure": {"cell": {"a": 8.492, "b": 13.739, "c": 8.532, "beta": 108.47}, "sites": [["Cs", "4i", 0.1982, 0, 0.2877], ["Cs", "8j", 0.2135, 0.1483, 0.71], ["Au", "4g", 0, 0.188, 0], ["O", "2c", 0, 0, 0.5], ["Cl", "4h", 0, 0.3402, 0.5]], "relaxed_in": "r²SCAN+rVV10", "starting_structure": "a calculated one from the Alexandria database"}, "ground_state": {"method": "r²SCAN+rVV10", "program": "our DFT code", "energy_above_hull_meV_per_atom": 87, "magnetic_order": "none"}, "notes_on_the_results": {"notes": ["The highest energy at which Cs 5p holds most of the states is −8.19 eV, and the next band begins 4.75 eV above that.", "The rest of the states lies in shells that aren't named, such as most elements' outer s, or in no orbital, as between the atoms. At the conduction-band bottom it is so large that the named shells are a poor description. Most metals' empty p shells aren't projected on, so their neighbours' counts and shares take in part of that weight."]}, "run_times": {"this_property": ["Our DFT code, r²SCAN+rVV10 single point with density of states (11 atoms, 48 k-points, 448-point k-mesh for the density of states): 42 s on 16 vCPUs (Intel Xeon)."]}}